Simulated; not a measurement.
{"formula": "Cs2AgBr3Cl", "space_group": "Amm2", "property": "orbital make-up of the electronic states", "method": {"name": "r²SCAN+rVV10, with Löwdin's projections of the states", "program": "our DFT code", "known_error": "In our tests on 61 crystals, our DFT code and VASP agreed within 0.05 eV on a centre and 1 point on a share nine times in ten, but another choice of orbitals often changes a share by 10 to 60% of itself, and typically moves a centre by 0.1 eV, or by 0.3 for an early metal's d and 0.7 for a metal's p."}, "notes": ["Our DFT code projects the states on free atoms' orbitals, made orthogonal by Löwdin's method, and our own script averages over energy, so counts and shares are approximate.", "A shell's centre is the mean energy of the middle 80% of its filled states, over all its element's atoms, and its marks are the means around their 10% and 90% points. Its count includes its share of the bonds, so a formally empty shell has one too.", "Energies are from the valence-band top, and states are counted down to −12 eV, or −17 for Cs 5p, Br 4p and Cl 3p. A shell may have gaps between its marks, so its centre is a mean and needn't be a level. Weight in a distant band can pull a mark far out, and the centre too.", "The shares of the highest filled and the lowest empty state are means over any states that are degenerate with them. Those within 0.3 eV can differ, since a flatter band nearby can outweigh that state.", "The rest of the states lies in shells that aren't named, such as most elements' outer s, or in no orbital, as between the atoms. Most metals' empty p shells aren't projected on, so their neighbours' counts and shares take in part of that weight.", "The empty d shell of Cs isn't projected on, so the other atoms' shares take in part of that weight.", "These states are calculated without spin–orbit coupling, which would split Br 4p and Cs 5p.", "The remaining notes are on the crystal's structure and ground state.", "r²SCAN+rVV10 can choose the wrong magnetic order, or give one to a crystal that really has none."], "caution": "The crystal's structure or ground state is in some doubt; see the notes after the results.", "values": {"filled_shells": {"Cs 5p": {"electrons_per_atom": 6.0, "centre_eV": -7.06, "lower_mark_eV": -7.2, "upper_mark_eV": -6.8}, "Ag 4d": {"electrons_per_atom": 9.6, "centre_eV": -3.7, "lower_mark_eV": -4.6, "upper_mark_eV": -1.9}, "Br 4p": {"electrons_per_atom": 5.6, "centre_eV": -1.69, "lower_mark_eV": -3.5, "upper_mark_eV": -0.9}, "Cl 3p": {"electrons_per_atom": 5.6, "centre_eV": -2.17, "lower_mark_eV": -4.0, "upper_mark_eV": -1.3}}, "shares_within_0.3_eV_of_the_valence_band_top_percent": {"Br 4p": 60, "Ag 4d": 24, "Cl 3p": 14, "the rest": 2}, "shares_within_0.3_eV_of_the_conduction_band_bottom_percent": {"Br 4p": 57, "Ag 4d": 28, "Cl 3p": 14, "the rest": 2}, "shares_of_the_highest_filled_state_percent": {"Br 4p": 62, "Ag 4d": 23, "Cl 3p": 14, "the rest": 1}, "shares_of_the_lowest_empty_state_percent": {"Br 4p": 56, "Ag 4d": 29, "Cl 3p": 14, "the rest": 2}}, "structure": {"cell": {"a": 4.635, "b": 10.796, "c": 11.273}, "sites": [["Cs", "4d", 0, 0.2394, 0], ["Ag", "2b", 0.5, 0, 0.2522], ["Br", "2b", 0.5, 0, 0.48], ["Br", "4e", 0.5, 0.24, 0.2508], ["Cl", "2b", 0.5, 0, 0.0337]], "relaxed_in": "r²SCAN+rVV10", "starting_structure": "a calculated one from the Open Quantum Materials Database"}, "ground_state": {"method": "r²SCAN+rVV10", "program": "our DFT code", "energy_above_hull_meV_per_atom": 80, "magnetic_order": "antiferromagnetic"}, "notes_on_the_results": {"notes": ["The highest energy at which Cs 5p holds most of the states is −6.85 eV, and the next band begins 1.85 eV above that.", "The remaining notes are on the crystal's structure and ground state.", "Where a spin is spread over several atoms, as here, the gap in r²SCAN+rVV10 was typically about half of HSE06's in our tests."]}, "run_times": {"this_property": ["Our DFT code, r²SCAN+rVV10 single point with density of states (14 atoms, 4×4×4 k-mesh, 8×8×8 k-mesh for the density of states, spin-polarised): 3.6 min on 16 vCPUs (Intel Xeon)."]}}